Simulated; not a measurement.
{"formula": "TaS2", "space_group": "R-3m", "property": "surface energy and work function", "of": {"face": "(0 0 0 1)", "termination": "S, with Ta at 1.52 Å, S at 3.04 Å and S at 6.09 Å beneath it as cut"}, "method": {"name": "r²SCAN+rVV10 on a slab", "program": "dft", "known_error": "In our r²SCAN tests, work functions were 0.2 eV too low on average and up to 0.7 (37 faces of 16 crystals), and five elements' mean surface energies within 21% of measurement; compounds' are untested."}, "notes": ["The surface stress is rough: in our test on one face of a metal, it went from 0.8 to 1.9 N/m with the mesh and the thickness.", "Layers, chains or molecules can stay where the learned potential left them, with forces under the limit, so the outer atoms' moves are unsure.", "The cut breaks no bond between nearest neighbours.", "The slab is bare and stoichiometric. A learned potential (PET-OMat) chose its cut and starting positions, from which r²SCAN+rVV10 relaxed it. A reconstruction may have been missed, and no other thickness was tried.", "The values leave out spin–orbit coupling."], "structure": {"cell": {"a": 3.365, "c": 36.175}, "sites": [["Ta", "6c", 0, 0, 0.0824], ["S", "6c", 0, 0, 0.2088], ["S", "6c", 0, 0, 0.3738]], "relaxed_in": "r²SCAN+rVV10", "starting_structure": "a calculated one from the Materials Project", "slab": {"atoms": 6, "thickness_A": 12.1, "surface_cell": {"a": 3.36, "b": 3.36, "gamma": 120.0}}}, "values": {"surface_energy_J_per_m2": 0.19, "cleavage_energy_meV_per_A2": 24.3, "work_function_eV": 5.19, "tensile_surface_stress_averaged_over_directions_N_per_m": -0.1, "outer_atoms_move_out_from_slab_middle_A": {"S": 0.01}}, "measured": ["Measured on TaS2 (P63/mmc): work function 5.6 eV."], "ground_state": {"method": "r²SCAN+rVV10", "program": "dft", "energy_above_hull_meV_per_atom": 26, "magnetic_order": "none"}, "notes_on_the_results": {"notes": ["Another cut of this face gives 0.18 J/m².", "The remaining notes are on the crystal's structure and ground state.", "The crystal lies 26 meV per atom above another structure of this formula, a measured one (COD 9007815) in space group P6_3/mmc."]}, "run_times": {"this_property": ["The learned potential PET-OMat, first guess at the structure, which DFT may not use (6 atoms): 10 s on 4 vCPUs (AMD EPYC).", "The learned potential PET-OMat, screening and relaxations of candidate slabs (at most 112 atoms, 14 faces): 2.4 min on 16 vCPUs (Intel Xeon).", "r²SCAN+rVV10 relaxation in a fixed cell, 2 runs (6 atoms, 121 k-points, cell with vacuum, 3 steps): 15 to 16 s each on 4 vCPUs (AMD EPYC).", "r²SCAN+rVV10 single point, 2 runs (6 atoms, 289 k-points, cell with vacuum): 7 s each on 4 vCPUs (AMD EPYC).", "r²SCAN+rVV10 single point (6 atoms, 1,734 k-points): 11 s on 16 vCPUs (AMD EPYC).", "Together these used 46 vCPU-minutes.", "These runs were for 2 cuts of its faces together."]}}